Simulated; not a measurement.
{"formula": "K2U2SnTe6", "space_group": "C2/m", "property": "band gap", "method": {"name": "HSE06, without phonons or spin–orbit coupling", "program": "dft", "known_error": "We have no test on such magnets, and in our tests on four magnetic dioxides of actinides HSE06 missed the measured gap by 0.3 eV on average."}, "notes": ["Whether the gap is direct is judged in the zone of the magnetic cell, which is twice as large as the crystal's primitive cell and folds its bands.", "Spin–orbit coupling, which is left out, splits a partly filled f shell, and may change this gap markedly.", "The remaining notes are on the crystal's structure and ground state.", "A partly filled 5f shell has several states in r²SCAN, and a calculation can end in one that is up to 0.1 eV per atom above the lowest, with another gap and another ranking of the magnetic orders.", "The ground state's moments on uranium are the spins alone, without the orbital moments that spin–orbit coupling brings. The real moments on uranium, and their order, may be quite different, or they may vanish.", "r²SCAN+rVV10 can choose the wrong magnetic order, or give one to a crystal that really has none."], "caution": "Some of these results are doubtful; see the notes after them.", "values": {"band_gap_eV": 1.39, "gap_type": "indirect, but nearly direct", "least_direct_gap_eV": 1.42, "band_gap_with_spin_orbit_eV": null}, "structure": {"cell": {"a": 7.737, "b": 13.504, "c": 8.498, "beta": 107.04}, "sites": [["K", "4g", 0, 0.1619, 0], ["U", "4h", 0, 0.3326, 0.5], ["Sn", "2c", 0, 0, 0.5], ["Te", "4i", 0.2801, 0, 0.2871], ["Te", "8j", 0.2412, 0.1706, 0.7104]], "relaxed_in": "r²SCAN+rVV10", "starting_structure": "a calculated one from the Alexandria database"}, "ground_state": {"method": "r²SCAN+rVV10", "program": "dft", "energy_above_hull_meV_per_atom": 29, "band_gap_eV": 0.42, "band_gap_with_spin_orbit_eV": 0.36, "magnetic_order": "antiferromagnetic"}, "notes_on_the_results": {"notes": ["HSE06's state is the lower of two that were found with the d or f orbitals filled differently, by 3 meV per atom.", "HSE06 with spin–orbit coupling isn't set up here for magnets. The change that the coupling makes in r²SCAN+rVV10 would leave a gap of 1.33 eV, but what it does to this partly filled shell there needn't hold in HSE06.", "The remaining notes are on the crystal's structure and ground state.", "The ground state's band edges weren't searched for again with spin–orbit coupling, so its gap with that may be too wide."]}, "run_times": {"this_property": ["HSE06 single point with band energies, 2 runs (22 atoms, 8 k-points, bands at 8 k-points, spin-polarised): 52 to 58 min each on 32 vCPUs (Intel Xeon).", "PBEsol+U single point, 2 runs (22 atoms, 4 k-points, spin-polarised): 58 to 88 s each on 4 vCPUs (Intel Xeon).", "PBEsol+U search for the lowest filling of the orbitals (22 atoms, 4 k-points, spin-polarised, light settings): 14 min on 4 vCPUs (Intel Xeon).", "Together these used 60 vCPU-hours."]}}